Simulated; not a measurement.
{"formula": "Ca2PdGe3", "space_group": "P6/mmm", "property": "vacancy", "of": {"defect": "Ge vacancy", "charge": 0}, "method": {"name": "r²SCAN supercell, relaxed in a fixed cell", "program": "dft", "known_error": "In 25 pure metals the vacancy's energy was 0.3 eV from the measured one on average and up to 1.1 eV off; no alloy or metallic compound was checked, and of magnetic compounds only two oxides, whose O vacancies were 0.3 and 0.9 eV too high."}, "notes": ["It is in a supercell of 48 atoms that repeats every 9.5 Å.", "In the compound the chemical potential of Ge is at most its element's, and wherever it is lower, the vacancy costs less by as much."], "values": {"formation_energy_with_its_atom_put_in_its_element_eV": 1.91, "the_same_with_no_atom_moved_eV": 2.04, "element_as": "Ge (space group Fd-3m)", "change_of_net_moment_muB": 0.0}, "structure": {"cell": {"a": 8.489, "c": 4.2}, "sites": [["Ca", "1a", 0, 0, 0], ["Ca", "3f", 0.5, 0, 0], ["Pd", "2d", "1/3", "2/3", 0.5], ["Ge", "6m", 0.1665, 0.333, 0.5]], "relaxed_in": "r²SCAN", "starting_structure": "a calculated one from the Open Quantum Materials Database"}, "ground_state": {"method": "r²SCAN", "program": "dft", "energy_above_hull_meV_per_atom": 0, "magnetic_order": "none"}, "notes_on_the_results": {"notes": ["Relaxing moves the nearest atoms: 2 Ge by 0.09 Å inwards; 1 Pd by 0.17 Å outwards.", "A learned potential (PET-OMat) gave DFT its first guess, and found no other low minimum by pushing the atoms around this vacancy."]}, "run_times": {"this_property": ["The learned potential PET-OMat, relaxations of a supercell with a vacancy (47 atoms, 1 defect position): 51 s on 16 vCPUs (AMD EPYC).", "r²SCAN relaxation in a fixed cell, 2 runs (18 k-points, 4 steps): 36 s (48 atoms) and 95 s (47 atoms) on 16 vCPUs.", "r²SCAN single point, 4 runs (47 atoms): from 47 s (18 k-points, spin-polarised) to 4.3 min (128 k-points) on 16 vCPUs, summing to 8.3 min.", "r²SCAN single point, 2 runs (12 atoms): 25 s (72 k-points) and 74 s (512 k-points) on 4 vCPUs (Intel Xeon).", "Together these used 3.1 vCPU-hours.", "Its runs, timed or not, include those on the perfect crystal, but not any shared ones behind its element's energy."]}}